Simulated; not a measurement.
{"formula": "Mg2GeS4", "space_group": "I-42m", "property": "phonon spectrum", "method": {"name": "harmonic phonons by finite displacements in r²SCAN", "program": "The DFT code for the forces and phonopy 4.13 for the interpolation, with our own scripts for the force constants and sums", "known_error": "In our tests of r²SCAN on insulators without moments, the highest optical frequency at Γ, without any longitudinal shift, was typically 1.3% from the measured one (91 crystals) and the entropy at 298 K 1.2% (62), with nine in ten within about 6 and 4%, but one soft polar mode was 30% too low."}, "notes": ["The force constants are from frozen waves at 4 distinct wavevectors, on a superlattice that is at least 11 Å across.", "The LO–TO splitting is from Born charges and ε∞ found by perturbation theory with r²SCAN.", "The optical frequencies at Γ are without the shift of the longitudinal modes.", "The sums over the modes are given whether or not the crystal survives to each temperature, and leave out anharmonicity and thermal expansion.", "An instability between the calculated wavevectors could be missed, as could a weak one to a uniform strain.", "The Debye temperature is that of a Debye spectrum with the same mean frequency, and can lie far from the usual one, which rests on the sound waves.", "The dispersion's lines are in the reciprocal axes of the conventional cell, and run from Γ up to the wave that doubles the primitive cell. A point with * is interpolated, which is least sure for the lowest branches, and can make a real mode imaginary. At ζ = 0 the longitudinal modes have their shift for that direction.", "Wavevectors q are in the reciprocal axes of the conventional cell.", "The remaining notes are on the crystal's structure and ground state.", "The gap in r²SCAN is typically 20 to 30% too narrow, by our tests."], "caution": "The crystal's structure or ground state is in some doubt; see the notes after the results.", "structure": {"cell": {"a": 5.933, "c": 9.574}, "sites": [["Mg", "4d", 0, 0.5, 0.25], ["Ge", "2a", 0, 0, 0], ["S", "8i", 0.2275, 0.2275, 0.1175]], "relaxed_in": "r²SCAN", "starting_structure": "a calculated one from the Alexandria database"}, "values": {"has_imaginary_modes": false, "highest_frequency_cm-1": 442, "optical_frequencies_at_gamma_cm-1": [104, 104, 151, 170, 170, 177, 180, 269, 278, 311, 311, 347, 359, 359, 369, 373, 399, 399], "highest_longitudinal_frequency_at_gamma_cm-1": 442, "frequencies_at_zone_boundary_cm-1": {"q = (1/2, 0, 1/2)": [48, 73, 91, 98, 99, 136, 152, 162, 181, 204, 229, 287, 294, 340, 348, 357, 370, 384, 390, 412, 416], "q = (1/2, 1/2, 0)": [53, 81, 86, 88, 101, 127, 143, 145, 180, 196, 270, 307, 314, 319, 348, 349, 367, 382, 395, 404, 406], "q = (0, 0, 1)": [86, 86, 91, 99, 99, 132, 133, 133, 133, 178, 293, 313, 318, 322, 322, 375, 375, 400, 400, 406, 406]}, "dispersion_cm-1": {"(ζ, 0, 0)": {"ζ = 0": [0, 0, 0, 104, 108, 151, 170, 170, 177, 180, 269, 278, 311, 312, 347, 359, 369, 373, 389, 399, 442], "ζ = 1/4*": [33, 44, 57, 98, 114, 145, 157, 172, 178, 180, 257, 281, 299, 322, 355, 355, 371, 375, 390, 401, 436], "ζ = 1/2*": [59, 79, 79, 89, 110, 127, 147, 164, 177, 210, 229, 287, 295, 341, 346, 357, 376, 381, 391, 406, 421], "ζ = 3/4*": [78, 85, 86, 99, 106, 111, 134, 145, 167, 190, 268, 290, 308, 332, 348, 365, 375, 393, 395, 407, 410], "ζ = 1": [86, 86, 91, 99, 99, 132, 133, 133, 133, 178, 293, 313, 318, 322, 322, 375, 375, 400, 400, 406, 406]}, "(ζ, ζ, 0)": {"ζ = 0": [0, 0, 0, 104, 108, 151, 170, 170, 177, 180, 269, 278, 311, 312, 347, 359, 369, 373, 389, 399, 442], "ζ = 1/8*": [27, 32, 42, 102, 111, 143, 166, 168, 178, 180, 264, 279, 310, 312, 353, 359, 370, 374, 388, 400, 438], "ζ = 1/4*": [49, 61, 70, 95, 120, 132, 151, 160, 176, 186, 260, 286, 311, 312, 355, 362, 367, 377, 388, 402, 426], "ζ = 3/8*": [56, 77, 84, 88, 116, 130, 132, 153, 178, 193, 265, 299, 311, 316, 351, 358, 366, 381, 392, 404, 414], "ζ = 1/2": [53, 81, 86, 88, 101, 127, 143, 145, 180, 196, 270, 307, 314, 319, 348, 349, 367, 382, 395, 404, 406]}, "(0, 0, ζ)": {"ζ = 0": [0, 0, 0, 104, 104, 151, 170, 170, 180, 188, 269, 305, 311, 311, 347, 359, 359, 369, 399, 399, 421], "ζ = 1/4*": [28, 28, 41, 105, 105, 143, 163, 163, 177, 186, 274, 303, 314, 314, 345, 361, 361, 373, 400, 400, 419], "ζ = 1/2*": [54, 54, 78, 106, 106, 123, 149, 149, 168, 182, 286, 298, 320, 320, 339, 367, 367, 382, 401, 401, 414], "ζ = 3/4*": [75, 75, 101, 104, 104, 108, 136, 136, 152, 179, 294, 300, 322, 322, 329, 372, 372, 392, 404, 404, 408], "ζ = 1": [86, 86, 91, 99, 99, 132, 133, 133, 133, 178, 293, 313, 318, 322, 322, 375, 375, 400, 400, 406, 406]}}, "density_of_states": {"bin_width_cm-1": 25, "percent_of_modes": [0, 2, 6, 10, 8, 8, 5, 6, 2, 3, 2, 6, 5, 6, 12, 9, 9, 1]}, "mean_frequency_cm-1": 241, "mean_frequency_by_element_cm-1": {"Mg": 250, "Ge": 213, "S": 244}, "debye_temperature_of_the_mean_frequency_K": 463, "widest_gap_cm-1": 0, "zero_point_energy_meV_per_atom": 44.8, "vibrational_free_energy_meV_per_atom": {"50 K": 44, "100 K": 42, "200 K": 27, "298 K": 3, "600 K": -110, "1000 K": -318}, "vibrational_entropy_J_per_K_mol_atoms": {"50 K": 2.8, "100 K": 8.4, "200 K": 19.1, "298 K": 27.2, "600 K": 43.5, "1000 K": 55.9}, "isochoric_heat_capacity_J_per_K_mol_atoms": {"50 K": 5.3, "100 K": 11.5, "200 K": 19.0, "298 K": 21.8, "600 K": 24.1, "1000 K": 24.6}, "isochoric_specific_heat_at_298_K_J_per_g_K": 0.613, "mean_on_site_force_constant_N_per_m": {"Mg": 106, "Ge": 280, "S": 142}, "rms_displacement_along_one_axis_at_298_K_Å": {"Mg": 0.124, "Ge": 0.106, "S": 0.12}, "rms_displacement_along_one_axis_at_0_K_Å": {"Mg": 0.062, "Ge": 0.043, "S": 0.057}, "rms_displacement_by_axis_at_298_K_Å": {"Mg": {"c": 0.14, "perpendicular to c": 0.114}, "Ge": {"c": 0.103, "perpendicular to c": 0.107}, "S": {"c": 0.132, "perpendicular to c": 0.114}}}, "ground_state": {"method": "r²SCAN", "program": "dft", "energy_above_hull_meV_per_atom": 58, "magnetic_order": "none"}, "notes_on_the_results": {"notes": ["The zone's boundary is listed only where a wave doubles the cell. The softest mode there has 46% of its kinetic energy on S, 32% on Ge and 22% on Mg.", "The spectrum has no gap wider than 6 cm⁻¹.", "The remaining notes are on the crystal's structure and ground state.", "The crystal lies 58 meV per atom above another structure of this formula, one from the Materials Project in space group Pnma."]}, "run_times": {"this_property": ["r²SCAN single point, 30 runs: from 11 s (7 atoms, 128 k-points) to 55 s (14 atoms, 64 k-points) on 4 vCPUs, summing to 15 min.", "r²SCAN DFPT permittivity and Born charges with their ground state (7 atoms, 75 k-points, further k-points of its own for the field's response): 13 s on 4 vCPUs (Intel Xeon).", "phonopy, phonon spectrum and thermal properties from given force constants (7 atoms): 2 s on 4 vCPUs (AMD EPYC).", "phonopy, phonon density of states from given force constants (7 atoms): 2 s on 4 vCPUs (AMD EPYC).", "phonopy, phonon dispersion from given force constants (7 atoms): 2 s on 4 vCPUs (AMD EPYC).", "Together these used 61 vCPU-minutes."]}}